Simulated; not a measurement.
{"step": "SiHI* → SiH* + I*", "face": "Mo₃Si(110)", "about": "Part of a network of reactions for the thermal atomic layer deposition of Mo3Si on itself. The slab was cut from the crystal at rev-vdW-DF2's lattice (a = 4.891 Å), and is 6.7 Å thick, with its lowest 44% of atoms held and Si outermost. In rev-vdW-DF2 it had the lowest surface energy of 15 endings of 5 low-index faces that aren't polar, each in its smallest cell, at chemical potentials midway between those of the film's equilibria with its two neighbouring solids. In rev-vdW-DF2's tests of this slab with Cl, CO and an adatom, a finer k-mesh than the energies' moved an energy of adsorption by up to 0.008 eV (0.5%), a wider cell (where the site was the same) by 0.005 eV (0.3%), and more held layers by 0.05 eV (3.1%), where the percentages are of those energies' mean size.", "method": "Plane-wave PAW DFT in our DFT code. rev-vdW-DF2 made the structures and vibrations, from starts that learned potentials proposed, and r²SCAN+rVV10, optB88-vdW and RPBE are single points on those structures. optB88-vdW is close kin to rev-vdW-DF2, so their agreement shows little, and RPBE has no dispersion, so it binds large fragments too weakly. A star marks what is adsorbed. Each fragment is alone in its cell on a clean face, where a film that grows is crowded and rough. Energies are electronic, with no zero-point energy unless they say so. The slab is Mo48Si24, with its lowest 32 atoms held, in a cell of 1.35 nm² by 22.5 Å, with a dipole correction. Its k-mesh is 2×2 shifted for structures and 3×3 shifted for energies, which are extrapolated from a Gaussian smearing of 0.2 eV. Each energy had a search for lower electronic states. rev-vdW-DF2's also tested for a magnet, and the other methods have spin only where it found one. Wavenumbers are with the slab held still, so by the reduced mass the stretch of a bond to one of its atoms is too low, by up to about half where that atom is much the lighter. Reactants and products are each at their lowest found, and apart, from runs that aren't among those timed here. Atoms count as bonded within 1.22 times the sum of their covalent radii plus 0.1 Å, and hollows of different stacking aren't told apart.", "search": "The learned potential PET-MAD began 18 scans and 40 guesses with the bonds half made, and refined the lowest, which it also tried at 24 other places. Another learned potential climbed from 32 copies of the lowest tops. DFT tried 4 of the lowest paths, and a lower one may exist. Moves between sites and conformers are taken to be faster than the step. One calculator jumped between all these structures, which is the likely cause of any warning on its trajectory's energy.", "known_errors": ["Against 15 barriers of small molecules on Ru, Rh, Ir and NiAl, derived from measurements (three are those of functionals that match molecular beams, one of them RPBE), the mean absolute error was 0.41 eV (46% of the mean size) in rev-vdW-DF2, 0.50 (55%) in r²SCAN+rVV10, 0.35 (39%) in optB88-vdW and 0.16 (18%) in RPBE. On average rev-vdW-DF2 put the 7 from the gas 0.56 eV (77%) too low, the 5 splittings on the surface 0.29 eV (31%) too low and the 3 recombinations 0.28 eV (22%) too high. In rev-vdW-DF2, 29 differences between them of over 0.2 eV (0.87 on average) were 58% off, and 86% had the right sign. So rev-vdW-DF2 missed our pass mark (0.2 eV and 25%, with differences under 50% off and 85% right in sign). RPBE met it. Trends between faces are barely tested. No measured case had a halogen, a precursor or a large ligand, or was on Mo or a silicide.", "A random 162 steps were searched again on PET-MAD alone, about three times as hard and from another seed. In rev-vdW-DF2 its top was over 0.1 eV lower (about 14% of a typical barrier) in 24, and that much higher in 11. Only 10 of the lower ones were converged saddles that lead to the products, and those were at most 0.5 eV lower.", "As a test of the program alone, VASP made r²SCAN+rVV10 single points on the same structures for 1099 steps of smaller fragments without spin. Its barriers differed from our DFT code's by a mean 0.004 eV (0.6% of their mean size), and by at most 0.03."], "outcome": "The top is a saddle that was converged on DFT's forces, with a negative curvature along its mode. DFT relaxations from its two sides gave the structures before and after it. Those could stop at 0.05 eV/Å, so either may be a shelf and no true minimum.", "top_above_the_reactants_eV": {"rev-vdW-DF2": 0.06, "r²SCAN+rVV10": 0.09, "optB88-vdW": 0.08, "RPBE": 0.08, "range": "0.03 eV, of values near zero (0.03 eV without RPBE)"}, "reaction_energy_eV": {"rev-vdW-DF2": -0.19, "r²SCAN+rVV10": -0.25, "optB88-vdW": -0.15, "RPBE": -0.19, "range": "0.10 eV, 51% of their mean size (0.10 eV without RPBE)", "signs": "agree"}, "rates": {"about": "By transition-state theory, at kT/h over the highest in free energy of the top and the two sides, with no tunnelling, diffusion or count of equivalent paths. Where two fragments meet, a constant is per site, and is to be multiplied by both coverages. The adsorbate's atoms vibrate harmonically on a rigid slab, with imaginary modes and those under 50 cm⁻¹ raised to that, which understates the entropy of what is loosely bound.", "°C": [200, 300, 400], "forward": {"rev-vdW-DF2_zero_point_change_to_the_top_eV": -0.02, "rev-vdW-DF2_prefactor_over_the_top_at_300_°C_per_s": "4.6e+12", "log10_rate_constant_per_s": {"rev-vdW-DF2": [12.1, 12.2, 12.3], "r²SCAN+rVV10": [11.9, 12.0, 12.1], "optB88-vdW": [12.0, 12.1, 12.2], "RPBE": [12.0, 12.1, 12.2], "range": [0.2, 0.2, 0.2], "range_without_RPBE": [0.2, 0.2, 0.2]}}, "backward": {"rev-vdW-DF2_zero_point_change_to_the_top_eV": -0.01, "rev-vdW-DF2_prefactor_over_the_top_at_300_°C_per_s": "4.5e+12", "log10_rate_constant_per_s": {"rev-vdW-DF2": [10.0, 10.5, 10.8], "r²SCAN+rVV10": [9.2, 9.8, 10.2], "optB88-vdW": [10.3, 10.7, 11.0], "RPBE": [9.9, 10.4, 10.7], "range": [1.1, 0.9, 0.8], "range_without_RPBE": [1.1, 0.9, 0.8]}}}, "in_rev-vdW-DF2": {"apart": {"SiHI*": "Si to 1 Mo and 1 Si; I to 1 Mo", "I*": "I to 1 Mo and 1 Si", "SiH*": "Si to 2 Mo and 2 Si"}, "along_the_path": {"before": {"eV_against_the_top_on_the_structures_mesh": -0.07, "parting_Si1–I3_Å": 2.65, "bonded": "Si to 1 Mo and 1 Si; I to 1 Mo"}, "top": {"eV_against_the_top_on_the_structures_mesh": 0.0, "parting_Si1–I3_Å": 2.92, "bonded": "Si to 2 Mo and 2 Si; I to 1 Mo"}, "after": {"eV_against_the_top_on_the_structures_mesh": -0.27, "parting_Si1–I3_Å": 3.62, "bonded": "Si to 2 Mo and 2 Si; I to 1 Mo and 1 Si"}}, "at_the_top": {"bonds_to_the_slab_Å": {"Si1–Si(s)": [2.42, 2.9], "Si1–Mo(s)": [2.42, 2.98], "I3–Mo(s)": [2.94]}, "own_bonds_Å": {"Si1–H2": 1.5, "Si1–I3": 2.92}, "bader_charge_e": -0.3, "bader_charges_e": {"Si1": 0.67, "H2": -0.6, "I3": -0.37}, "work_function_eV": {"clean": 4.7, "with_it": 4.77}, "d_band_centre_of_the_bonded_atoms_when_clean_eV": -0.28, "largest_move_of_a_slab_atom_Å": 0.13, "wavenumbers_cm-1": "92i 47 50 101 204 329 408 551 2119", "structure_Å": "Si1 0.00 0.00 1.52; H2 -0.69 0.33 2.81; I3 1.36 -2.42 2.42; Mo(s) -2.08 0.26 -0.59; Mo(s) 1.11 0.53 -0.56; Si(s) -0.56 -1.76 -0.05; Si(s) -0.57 2.42 0.03; Mo(s) 1.88 -2.58 -0.47"}}, "run_times": ["a search for a fragment's poses with the learned potential PET-MAD (75 atoms): 210 s on 16 vCPUs (AMD EPYC).", "a search for a step's saddles with the learned potential PET-MAD (75 atoms): 1,027 s on 16 vCPUs (AMD EPYC).", "rev-vdW-DF2 search for a saddle and its ends in our DFT code, with the learned potential PET-MAD choosing the steps, 2 runs (75 atoms): 394 to 896 s each on 16 vCPUs (AMD EPYC).", "rev-vdW-DF2 relaxation of a slab in our DFT code (72 atoms): 31 s on 16 vCPUs (AMD EPYC).", "rev-vdW-DF2 single point on a slab in our DFT code, with a search for lower electronic states, 3 runs (72 to 75 atoms): 19 to 367 s each on 16 vCPUs (AMD EPYC).", "r²SCAN+rVV10 single point on a slab in our DFT code, with a search for lower electronic states, 2 runs (72 to 75 atoms): 95 to 239 s each on 16 vCPUs (AMD EPYC).", "optB88-vdW single point on a slab in our DFT code, with a search for lower electronic states, 2 runs (72 to 75 atoms): 30 to 82 s each on 16 vCPUs (AMD EPYC).", "RPBE single point on a slab in our DFT code, with a search for lower electronic states, 2 runs (72 to 75 atoms): 39 to 58 s each on 16 vCPUs (AMD EPYC).", "searches for saddles and their ends with a learned potential, and not DFT (75 atoms): 13 s on one shared H100.", "rev-vdW-DF2 force constants of an adsorbate by finite differences in our DFT code (75 atoms): 335 s on 16 vCPUs (AMD EPYC)."]}